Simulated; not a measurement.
{"property": "adsorption energy beyond DFT", "adsorbate": "OH", "adsorbate_name": "hydroxyl radical", "adsorbate_formula": "HO", "surface": "bare TiN(100)", "series": ["Adsorption of OHx on bare TiN(100), changing the number of H", "Adsorption of the radicals CH3, NH2, OH and F on bare TiN(100), changing the element", "Adsorption of OH on the bare (100) faces of cubic nitrides and carbides, changing the compound", "Adsorption of OH on the metals, nitrides and oxides that meet in selective deposition, changing the surface"], "definition": "The energy of the slab with one adsorbate, less those of the relaxed clean slab and the free adsorbate, so that a negative one means binding. It has no zero-point, thermal or spin–orbit term.", "slab": "The slab was cut from the bulk crystal, with 4 atomic layers. The lowest 2 are held at the bulk's places. Its cell has 52 Ti and 52 N, and one adsorbate on one side, which is 0.86 per nm².", "structures": "A value beyond DFT is from single points on r²SCAN+rVV10's lattice and structures, and not at its own minimum. The structure with the adsorbate is the lowest found in which it stays whole, from poses that learned potentials proposed. Its O is bonded to 1 Ti of the surface.", "methods": {"RPA": "Exact exchange and the RPA's correlation on PBEsol's orbitals, with PAW, cutoffs of 570 eV for the orbitals and 200 eV for the response, and the DFT code's own corrections for that cutoff and for the mesh. It takes the whole slab, without spin, in a cell 22 Å high, with a shifted 2×2 mesh, and the free adsorbate in a box, spin-polarised, with 1 unpaired electron. The slab has Fermi–Dirac smearing of 0.1 eV.", "the functionals": "Plane-wave PAW DFT, with a dipole correction and Gaussian smearing of 0.2 eV, extrapolated to none. r²SCAN+rVV10 relaxed the slabs at a cutoff of 570 eV with a shifted 2×2 mesh, and their energies are single points with a Γ-centred 3×3 mesh. rev-vdW-DF2, vdW-DF2 and RPBE each relaxed the lowest structure and its references again, with no search of its own (so a looser form may be lower in it) and with the slab scaled to its own lattice, at 510 eV (570 for vdW-DF2). The free adsorbate is in a box, at Γ with 0.01 eV of smearing. The DFT code's cutoffs are the middle of a smooth edge, and its single points have its search for lower electronic states. The slab's runs have no spin, and that with the adsorbate was tested for a magnetic state."}, "known_errors": {"beyond DFT": "This sort of face and adsorbate is unchecked against measurements. In tests of convergence alone, a finer mesh or a higher response cutoff moved the RPA by 0.01 eV (1%) on average.", "the functionals": "Against 5 measured energies of small molecules on RuO₂, IrO₂ and TiN, r²SCAN+rVV10 failed our check. It missed them by 0.47 eV on average (41% of their mean), mostly binding too strongly. The other methods' errors in the energies were 31% in rev-vdW-DF2, 17% in vdW-DF2 and 36% in RPBE. Against the RPA on its own structures, on Cu, Ru, Mo and TiN, r²SCAN+rVV10 bound molecules more strongly by 0.42 eV on average (44%, in 38 cases), and atoms and radicals by 0.45 eV (12%, in 17). rev-vdW-DF2 did so by 21% and 13%. In 70 random cases, two searches that were at least as thorough as this one differed by over 0.05 eV in five (by up to 1.2 eV, or about 50%), and in a sixth only one of them found a minimum with the molecule whole. So a lower structure is missed in a few per cent or more. In 25 cases, 1.3 to 2 times the area moved the energy by 0.02 eV on average (1%), and 0.19 at most. On ten metallic faces two more held layers moved CO's and O's energies by 0.06 eV on average (2%), and by 0.13 at most. "}, "adsorption_energy_eV": {"RPA": -3.58, "r²SCAN+rVV10": -4.07, "rev-vdW-DF2": -4.03, "vdW-DF2": -3.96, "RPBE": -3.61}, "agreement": "All the methods agree on the sign.", "structure": {"about": "In Å, from the slab's nearest atom, with z along the outward normal.", "cell_ang": [[10.77, 0.0, 0.0], [0.0, 10.77, 0.0], [0.0, 0.0, 23.0]], "adsorbate": ["O 0.00 0.02 1.86", "H 0.16 -0.76 2.39"], "nearest_atoms_of_the_slab": ["Ti 0.00 0.00 0.00", "N 0.42 -2.08 -0.22", "N -0.42 2.07 -0.23", "N 2.08 0.41 -0.25", "N -2.08 -0.42 -0.25", "Ti -2.48 1.65 -0.35", "Ti 1.66 2.48 -0.35", "Ti 2.48 -1.66 -0.36", "Ti -1.66 -2.49 -0.36", "N 0.00 0.00 -2.31"]}, "run_times": ["the RPA on PBEsol's orbitals, in the DFT code (106 atoms): 211 s on one H200.", "the RPA on PBEsol's orbitals, in the DFT code (104 atoms): 227 s on one H100.", "the RPA on PBEsol's orbitals, for the free adsorbate, in the DFT code (2 atoms): 11 s on one H200."]}